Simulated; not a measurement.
{"formula": "TlY(CO3)2", "space_group": "C2/c", "property": "refractive index and optical absorption", "method": {"name": "r²SCAN by independent particles, moved to HSE06's gap, without excitons, local fields, phonons or spin–orbit coupling", "program": "dft", "known_error": "In our tests on 54 crystals with direct gaps over 1.2 eV, it missed the refractive index measured below the gap by 3% on average, while Abbe numbers were about a quarter too high, and absorption near the edge was often only half the measured."}, "notes": ["Local fields, which are strong in a molecule or a molecular ion, would lower the index most along its bonds, and can halve the birefringence, though they hardly changed a carbonate's. If p, d or f levels of Tl form a band edge, spin–orbit coupling mixes them, which can brighten a weak or forbidden transition, though not one that parity forbids, and can shrink the spread between polarisations.", "The onsets share the error of HSE06's gap. In our tests on 56 compounds of Tl, Pb or Bi, HSE06 without spin–orbit coupling missed the measured gap by 0.5 eV on average, and was usually too wide.", "Coordinates of k are in the reciprocal axes of the conventional cell.", "The remaining notes are on the crystal's structure and ground state.", "The gap in r²SCAN is typically 20 to 30% too narrow, by our tests.", "With spin–orbit coupling a gap in r²SCAN is usually too narrow, so it needn't be nearer the real one than the gap without."], "caution": "Some of these results are doubtful; see the notes after them.", "values": {"refractive_index_at_long_wavelengths": 1.8, "electronic_permittivity": 3.23, "refractive_index_at_589_nm": 1.82, "refractive_index_at_589_nm_by_polarisation": {"at 20° from c": 1.75, "along b": 1.84, "at 41° from a": 1.88}, "birefringence_at_long_wavelengths": 0.129, "birefringence_at_589_nm": 0.137, "abbe_number": 42, "onset_of_direct_absorption_at_1_per_μm_eV": 6.09, "onset_above_band_gap_eV": 0.38, "onset_of_direct_absorption_at_10_per_μm_eV": 6.27, "direct_absorption_at_589_nm_per_μm": 0, "efficiency_of_an_ideal_solar_cell_0.5_μm_thick_by_direct_absorption_percent": 0.0}, "structure": {"cell": {"a": 8.8, "b": 9.305, "c": 7.059, "beta": 111.1}, "sites": [["Tl", "4e", 0, 0.1053, 0.25], ["Y", "4e", 0, 0.5973, 0.25], ["C", "8f", 0.2254, 0.3757, 0.2478], ["O", "8f", 0.0828, 0.3795, 0.1019], ["O", "8f", 0.1719, 0.2218, 0.7404], ["O", "8f", 0.2469, 0.023, 0.6201]], "relaxed_in": "r²SCAN", "starting_structure": "a calculated one from the Alexandria database"}, "ground_state": {"method": "r²SCAN", "program": "dft", "energy_above_hull_meV_per_atom": 0, "magnetic_order": "none"}, "notes_on_the_results": {"notes": ["Every transition is moved up by 1.05 eV, which makes the least direct gap 5.93 eV, as in HSE06. The band gap in HSE06 is 5.71 eV, and without phonons nothing is absorbed between the two.", "The transition across r²SCAN's least direct gap, at a point near k = (0.09, 1, −0.27), is weak: its Kane energy 2|p|²/m is 0.04 eV, as a mean over polarisations. The first transition at that point whose mean Kane energy is 1 eV or more lies 1.10 eV higher.", "Some polarisation reaches 1 per μm at 6.08 eV, and at 6.25 eV all of them do, a spread of 0.17 eV. The first polarisation lies at 45° from a and the last at 23° from c, 88° apart.", "Up to 13 eV, the mean ε₂, smoothed by 0.1 eV, has peaks of 5.9 at 8.2 eV and 1.8 at 12.0 eV.", "Spin–orbit coupling, which is left out, narrows the least direct gap by 0.36 eV, and may move the onsets by as much."]}, "run_times": {"this_property": ["HSE06 single point with band energies (20 atoms, 18 k-points, bands at 7 k-points): 13 s on 16 vCPUs (AMD EPYC).", "r²SCAN single point with independent-particle optics (20 atoms, 63 k-points, 137 bands, k·p interpolation between the k-points): 58 s on 4 vCPUs (AMD EPYC).", "r²SCAN single point with independent-particle optics (20 atoms, 63 k-points, 1 k-point for the optics, 48 empty bands): 30 s on 4 vCPUs (Intel Xeon).", "Together these used 9.3 vCPU-minutes."]}}